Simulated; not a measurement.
{"formula": "Ba6HgTe3I2", "space_group": "C2/m", "property": "orbital make-up of the electronic states", "method": {"name": "r²SCAN+rVV10, with Löwdin's projections of the states", "program": "our DFT code", "known_error": "In our tests on 61 crystals, our DFT code and VASP agreed within 0.05 eV on a centre and 1 point on a share nine times in ten, but another choice of orbitals often changes a share by 10 to 60% of itself, and typically moves a centre by 0.1 eV, or by 0.3 for an early metal's d and 0.7 for a metal's p."}, "notes": ["Our DFT code projects the states on free atoms' orbitals, made orthogonal by Löwdin's method, and our own script averages over energy, so counts and shares are approximate.", "A shell's centre is the mean energy of the middle 80% of its filled states, over all its element's atoms, and its marks are the means around their 10% and 90% points. Its count includes its share of the bonds, so a formally empty shell has one too.", "Energies are from the Fermi level, and states are counted down to −17 eV. A shell may have gaps between its marks, so its centre is a mean and needn't be a level. Weight in a distant band can pull a mark far out, and the centre too.", "Densities of states are of both spins, and are converged to about 5%, except beside narrow peaks and in dips. Those at the Fermi level are averaged over about 0.1 eV, so beside a steep edge they take in its tail.", "The rest of the states lies in shells that aren't named, such as most elements' outer s, or in no orbital, as between the atoms. Most metals' empty p shells aren't projected on, so their neighbours' counts and shares take in part of that weight.", "The empty d shell of Ba is projected on for the shares, and not for the counts.", "The d shell of Ba is wide enough to take in part of the neighbours' states, so its weight at the Fermi level can be too high.", "These states are calculated without spin–orbit coupling, which would split Ba 5p, Hg 5d, I 5p and Te 5p.", "The remaining notes are on the crystal's structure and ground state.", "r²SCAN+rVV10 can give a metal moments that are too large, or that the real one lacks, and can choose the wrong order."], "values": {"filled_shells": {"Ba 5p": {"electrons_per_atom": 6.0, "centre_eV": -14.85, "lower_mark_eV": -15.1, "upper_mark_eV": -14.5}, "Hg 5d": {"electrons_per_atom": 10.0, "centre_eV": -7.62, "lower_mark_eV": -7.7, "upper_mark_eV": -7.5}, "Te 5s": {"electrons_per_atom": 1.9, "centre_eV": -11.63, "lower_mark_eV": -12.7, "upper_mark_eV": -11.6}, "Te 5p": {"electrons_per_atom": 5.4, "centre_eV": -3.34, "lower_mark_eV": -3.8, "upper_mark_eV": -3.1}, "I 5p": {"electrons_per_atom": 5.7, "centre_eV": -5.35, "lower_mark_eV": -5.6, "upper_mark_eV": -5.0}}, "states_at_the_fermi_level_per_eV_per_atom": 0.37, "mean_states_per_eV_per_atom_in_ranges_from_the_fermi_level": {"−1.5 to 0 eV": 0.22, "−0.3 to 0 eV": 0.26, "0 to 0.3 eV": 0.6, "0 to 1.5 eV": 0.66}, "shares_at_the_fermi_level_percent": {"Ba 5d": 85, "Te 5p": 2, "I 5p": 1, "the rest": 12}, "states_at_the_fermi_level_per_eV_per_atom_of_its_element": {"Ba 5d": 0.63, "Hg 5d": 0.015, "Te 5s": 0.003, "Te 5p": 0.025, "I 5p": 0.02}}, "structure": {"cell": {"a": 8.608, "b": 14.882, "c": 8.543, "beta": 109.54}, "sites": [["Ba", "4i", 0.2327, 0, 0.7377], ["Ba", "8j", 0.2454, 0.1605, 0.2567], ["Hg", "2a", 0, 0, 0], ["Te", "2d", 0, 0.5, 0.5], ["Te", "4h", 0, 0.1737, 0.5], ["I", "4g", 0, 0.335, 0]], "relaxed_in": "r²SCAN+rVV10", "starting_structure": "a calculated one from the Alexandria database"}, "ground_state": {"method": "r²SCAN+rVV10", "program": "our DFT code", "energy_above_hull_meV_per_atom": 23, "magnetic_order": "antiferromagnetic"}, "notes_on_the_results": {"notes": ["Within 1.5 eV of the Fermi level the density of states, per eV and atom and averaged over about 0.1 eV, is highest (0.90) at the upper end of that range. Unaveraged, it is under 0.002, as in a gap or a very light band, from about −2.93 to −0.93 eV."]}, "run_times": {"this_property": ["Our DFT code, r²SCAN+rVV10 single point with density of states, 2 runs (24 atoms, 75 k-points, 320-point k-mesh for the density of states, spin-polarised): 9.3 to 24 min each on 16 vCPUs.", "Of these, the runs added for the analysis of the shells (methods run: r²SCAN+rVV10) used 6.5 vCPU-hours.", "Of these, the runs added for the analysis of the Fermi level (methods run: r²SCAN+rVV10) used 2.5 vCPU-hours.", "A calculation may also rest on runs that weren't added for it."]}}